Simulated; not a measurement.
{"formula": "C22H24N4O4Zn", "space_group": "P-1", "property": "band gap", "method": {"name": "HSE06, without phonons or spin–orbit coupling, but for the values that name the coupling", "program": "dft", "known_error": "In our tests on 150 semiconductors to which it gave 1 to 4 eV, HSE06 missed the measured gap by 0.3 eV on average, and was up to about 1 eV too narrow in ionic ones."}, "notes": ["Coordinates of k are in the reciprocal axes of the conventional cell."], "structure": {"cell": {"a": 6.21, "b": 9.044, "c": 10.099, "alpha": 86.32, "beta": 70.27, "gamma": 87.69}, "sites": [["N", "2i", 0.0613, 0.5457, 0.443], ["N", "2i", 0.2826, 0.1242, 0.8405], ["H", "2i", 0.0217, 0.3844, 0.2403], ["H", "2i", 0.1126, 0.1223, 0.6976], ["H", "2i", 0.2138, 0.0746, 0.3872], ["H", "2i", 0.2437, 0.2703, 0.3548], ["H", "2i", 0.224, 0.4714, 0.8382], ["H", "2i", 0.2478, 0.5165, 1.0012], ["H", "2i", 0.2711, 0.573, 0.5603], ["H", "2i", 0.2275, 0.7055, 0.1987], ["H", "2i", 0.4464, 0.145, 0.2459], ["H", "2i", 0.3962, 0.2796, 0.5138], ["H", "2i", 0.4569, 0.5768, 0.8433], ["H", "2i", 0.4796, 0.1365, 0.9685], ["Zn", "1a", 0, 0, 0], ["C", "2i", -0.0045, 0.713, 0.812], ["C", "2i", 0.1276, 0.1592, 0.2087], ["C", "2i", 0.1433, 0.701, 0.8919], ["C", "2i", 0.2357, 0.6003, 0.4625], ["C", "2i", 0.2655, 0.1644, 0.3057], ["C", "2i", 0.2622, 0.1629, 0.7149], ["C", "2i", 0.2736, 0.5571, 0.8928], ["C", "2i", 0.3698, 0.7402, 0.2273], ["C", "2i", 0.3925, 0.6979, 0.3573], ["C", "2i", 0.4197, 0.2504, 0.6138], ["C", "2i", 0.4647, 0.1712, 0.8674], ["O", "2i", 0.1344, 0.037, 0.1527], ["O", "2i", 0.1815, 0.802, 0.9617]], "relaxed_in": "r²SCAN+rVV10", "starting_structure": "a measured one from the Crystallography Open Database"}, "values": {"band_gap_eV": 2.45, "gap_type": "direct", "valence_top_at": "zone-boundary point k = (0.5, 0, 0)", "conduction_bottom_at": "zone-boundary point k = (0.5, 0, 0)", "least_direct_gap_eV": 2.45, "band_gap_with_spin_orbit_eV": 2.45}, "ground_state": {"method": "r²SCAN+rVV10", "program": "dft", "energy_above_hull_meV_per_atom": 210, "band_gap_eV": 1.49, "magnetic_order": "none"}, "notes_on_the_results": {"notes": ["Spin–orbit coupling doesn't change the gap in r²SCAN on this structure, and so is taken not to change HSE06's.", "The remaining notes are on the crystal's structure and ground state.", "Its volume ends 6% smaller than in the measured structure from which it began. The calculation leaves out thermal and zero-point expansion."]}, "run_times": {"this_property": ["HSE06 single point with band energies (55 atoms, 30 k-points, bands at 6 k-points): 45 s on 32 vCPUs (AMD EPYC).", "r²SCAN single point, 2 runs (55 atoms): 8 s (20 k-points) and 17 s (72 k-points) on 16 vCPUs (AMD EPYC).", "r²SCAN single point with band energies, 2 runs (55 atoms, 20 k-points): 15 s (bands at 60 k-points) and 20 s (bands at 85 k-points) on 16 vCPUs (AMD EPYC).", "r²SCAN+SOC single point with band energies (55 atoms, 20 k-points, with a search for the band edges over many further k-points): 39 s on 16 vCPUs (AMD EPYC).", "Together these used 50 vCPU-minutes.", "Of these, the runs added for a study of the band edges with spin–orbit coupling (methods run: r²SCAN, r²SCAN+SOC) used 26 vCPU-minutes.", "A calculation may also rest on runs that weren't added for it."]}}